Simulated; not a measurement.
{"formula": "CaLuF5", "space_group": "C2/c", "property": "spin–orbit splittings at the band edges", "method": {"name": "r²SCAN with spin–orbit coupling", "program": "dft", "known_error": "In our tests on 11 semiconductors with no atom heavier than tellurium, r²SCAN's split-off energies were typically 5% under the measured ones (in Carrier and Wei, arXiv:cond-mat/0403409), while its gaps are usually too narrow, and its spin splittings have had only one test against measurement (Sakano et al., arXiv:1205.3005)."}, "notes": ["The bands, and so the gap, were made self-consistent with spin–orbit coupling, with no atom moved.", "The crystal has an inversion, which with time reversal keeps every level twofold, so no band's spins are split.", "r²SCAN puts lutetium's filled 4f level too high, so it may form the valence top here or mix into it, where a real crystal's doesn't.", "Coordinates of k are in the reciprocal axes of the conventional cell.", "The remaining notes are on the crystal's structure and ground state.", "r²SCAN puts Lu's filled 4f levels above fluorine's 2p band, so a fluoride's gap can be too narrow in r²SCAN. In our tests two Lu fluorides' gaps lay 1.2 to 1.3 eV under those with Y in place of Lu, against 0.2 to 0.3 in HSE06.", "The gap of a halide in r²SCAN is typically 25 to 35% too narrow, by our tests."], "structure": {"cell": {"a": 4.164, "b": 15.061, "c": 5.478, "beta": 94.04}, "sites": [["Ca", "4e", 0, 0.1789, 0.25], ["Lu", "4e", 0, 0.4226, 0.25], ["F", "4e", 0, 0.8737, 0.25], ["F", "8f", 0.0031, 0.3068, -0.0028], ["F", "8f", 0.2393, 0.4593, 0.6092]], "relaxed_in": "r²SCAN", "starting_structure": "a guess, made by putting other elements into a structure that a learned potential had relaxed, and scaling its cell"}, "values": {"r²SCAN_gap_without_the_coupling_eV": 7.49, "r²SCAN_gap_with_the_coupling_eV": 6.9, "valence_top_at": "near k = (0.42, 0.92, −0.25)", "conduction_bottom_at": "Γ", "valence_spin_splitting_meV": 0, "valence_spin_splitting_coefficient_α_eV_Å": 0, "conduction_spin_splitting_meV": 0, "conduction_spin_splitting_coefficient_α_eV_Å": 0}, "ground_state": {"method": "r²SCAN", "program": "dft", "energy_above_hull_meV_per_atom": 29, "magnetic_order": "none"}, "notes_on_the_results": {"notes": ["Without the coupling, neither edge is a threefold level that lies clear of the other bands, so no split-off energy is given."]}, "run_times": {"this_property": ["r²SCAN+SOC single point with band energies (14 atoms, 60 k-points, with a search for the band edges over many further k-points): 8 s on 16 vCPUs (AMD EPYC)."]}}